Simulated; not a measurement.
{"formula": "GeOF2", "space_group": "Pnna", "property": "infrared spectrum", "method": {"name": "r²SCAN+rVV10, from the harmonic vibrations at Γ and the Born charges, with the response to a field in r²SCAN", "program": "dft", "known_error": "In our tests of r²SCAN on 200 measured infrared and Raman lines of 41 crystals, half of the frequencies were within 1.6% and nine in ten within 7%, soft ones worst, but no intensity was compared with a measurement."}, "notes": ["By symmetry, the optical modes are 5Ag + 6B1g + 7B2g + 6B3g, seen in Raman spectra alone; 5B1u + 6B2u + 5B3u, seen in infrared spectra alone; and 5Au, seen in neither.", "Only a few kinds of bond are examined in naming a mode's motion, so it may also stretch others.", "The lines are at their harmonic, transverse frequencies. Stability away from Γ wasn't calculated. Intensities are areas, averaged over directions and for a mole of the formula as it's written. A relative one has the largest as 100, and is null where symmetry forbids the line. Brackets give the direction of the field that is absorbed. Only the main shares of the kinetic energy are given.", "The remaining notes are on the crystal's structure and ground state.", "The gap of a halide in r²SCAN+rVV10 is typically 25 to 35% too narrow, by our tests."], "caution": "The crystal's structure or ground state is in some doubt; see the notes after the results.", "structure": {"cell": {"a": 4.256, "b": 4.55, "c": 11.732}, "sites": [["Ge", "4c", 0.25, 0, 0.1655], ["O", "4d", 0.0433, 0.25, 0.25], ["F", "8e", -0.0048, 0.6994, 0.4148]], "relaxed_in": "r²SCAN+rVV10", "starting_structure": "a calculated one from the Alexandria database"}, "values": {"infrared_active_lines": 16, "strongest_line_cm-1": 818, "its_intensity_km_per_mol": 323, "total_intensity_km_per_mol": 1045, "highest_polar_longitudinal_frequency_cm-1": 916, "lines": [{"frequency_cm-1": 30, "symmetry": "B2g", "relative_intensity": null, "raman_active": true, "kinetic_energy": "Ge 59%, F 23%, O 18%"}, {"frequency_cm-1": 44, "symmetry": "B3g", "relative_intensity": null, "raman_active": true, "kinetic_energy": "Ge 62%, F 23%, O 15%"}, {"frequency_cm-1": 49, "symmetry": "B1g", "relative_intensity": null, "raman_active": true, "kinetic_energy": "Ge 64%, F 22%"}, {"frequency_cm-1": 69, "symmetry": "B2u (∥ b)", "relative_intensity": 0, "raman_active": false, "kinetic_energy": "F 61%, Ge 35%"}, {"frequency_cm-1": 92, "symmetry": "B2g", "relative_intensity": null, "raman_active": true, "kinetic_energy": "F 54%, Ge 35%"}, {"frequency_cm-1": 100, "symmetry": "B3u (∥ a)", "relative_intensity": 0, "raman_active": false, "kinetic_energy": "F 87%"}, {"frequency_cm-1": 104, "symmetry": "B2u (∥ b)", "relative_intensity": 1, "raman_active": false, "kinetic_energy": "F 60%, O 36%"}, {"frequency_cm-1": 149, "symmetry": "Au", "relative_intensity": null, "raman_active": false, "kinetic_energy": "F 68%, Ge 27%"}, {"frequency_cm-1": 150, "symmetry": "B3g", "relative_intensity": null, "raman_active": true, "kinetic_energy": "F 91%"}, {"frequency_cm-1": 156, "symmetry": "B2g", "relative_intensity": null, "raman_active": true, "kinetic_energy": "F 38%, O 38%, Ge 23%"}, {"frequency_cm-1": 172, "symmetry": "B2u (∥ b)", "relative_intensity": 0, "raman_active": false, "kinetic_energy": "Ge 47%, F 46%"}, {"frequency_cm-1": 173, "symmetry": "B2g", "relative_intensity": null, "raman_active": true, "kinetic_energy": "F 67%, Ge 28%"}, {"frequency_cm-1": 173, "symmetry": "B3u (∥ a)", "relative_intensity": 8, "raman_active": false, "kinetic_energy": "F 84%"}, {"frequency_cm-1": 179, "symmetry": "B1u (∥ c)", "relative_intensity": 11, "raman_active": false, "kinetic_energy": "F 87%"}, {"frequency_cm-1": 184, "symmetry": "B3g", "relative_intensity": null, "raman_active": true, "kinetic_energy": "F 79%, Ge 20%"}, {"frequency_cm-1": 190, "symmetry": "Ag", "relative_intensity": null, "raman_active": true, "kinetic_energy": "F 47%, Ge 44%"}, {"frequency_cm-1": 192, "symmetry": "B1g", "relative_intensity": null, "raman_active": true, "kinetic_energy": "F 92%"}, {"frequency_cm-1": 196, "symmetry": "Ag", "relative_intensity": null, "raman_active": true, "kinetic_energy": "F 98%"}, {"frequency_cm-1": 207, "symmetry": "Au", "relative_intensity": null, "raman_active": false, "kinetic_energy": "F 97%"}, {"frequency_cm-1": 211, "symmetry": "B1u (∥ c)", "relative_intensity": 9, "raman_active": false, "kinetic_energy": "F 87%"}, {"frequency_cm-1": 248, "symmetry": "B2u (∥ b)", "relative_intensity": 36, "raman_active": false, "kinetic_energy": "O 52%, F 27%, Ge 21%"}, {"frequency_cm-1": 257, "symmetry": "B2g", "relative_intensity": null, "raman_active": true, "kinetic_energy": "F 42%, O 39%, Ge 18%"}, {"frequency_cm-1": 271, "symmetry": "B1g", "relative_intensity": null, "raman_active": true, "kinetic_energy": "F 94%"}, {"frequency_cm-1": 286, "symmetry": "Au", "relative_intensity": null, "raman_active": false, "kinetic_energy": "F 48%, Ge 43%"}, {"frequency_cm-1": 292, "symmetry": "B3u (∥ a)", "relative_intensity": 0, "raman_active": false, "kinetic_energy": "Ge 60%, F 25%"}, {"frequency_cm-1": 296, "symmetry": "B3g", "relative_intensity": null, "raman_active": true, "kinetic_energy": "Ge 53%, F 34%"}, {"frequency_cm-1": 297, "symmetry": "Ag", "relative_intensity": null, "raman_active": true, "kinetic_energy": "F 69%, Ge 26%"}, {"frequency_cm-1": 335, "symmetry": "B1u (∥ c)", "relative_intensity": 9, "raman_active": false, "kinetic_energy": "O 86%"}, {"frequency_cm-1": 351, "symmetry": "B1g", "relative_intensity": null, "raman_active": true, "kinetic_energy": "O 85%"}, {"frequency_cm-1": 550, "symmetry": "Ag", "relative_intensity": null, "raman_active": true, "kinetic_energy": "O 85%"}, {"frequency_cm-1": 550, "symmetry": "Au", "relative_intensity": null, "raman_active": false, "kinetic_energy": "O 85%"}, {"frequency_cm-1": 611, "symmetry": "B3u (∥ a)", "relative_intensity": 36, "raman_active": false, "kinetic_energy": "O 67%, Ge 33%", "motion": "stretches Ge–O"}, {"frequency_cm-1": 613, "symmetry": "B3g", "relative_intensity": null, "raman_active": true, "kinetic_energy": "O 67%, Ge 33%", "motion": "stretches Ge–O"}, {"frequency_cm-1": 708, "symmetry": "B1u (∥ c)", "relative_intensity": 34, "raman_active": false, "kinetic_energy": "F 88%", "motion": "stretches Ge–F"}, {"frequency_cm-1": 733, "symmetry": "B1g", "relative_intensity": null, "raman_active": true, "kinetic_energy": "F 84%", "motion": "stretches Ge–F"}, {"frequency_cm-1": 743, "symmetry": "Ag", "relative_intensity": null, "raman_active": true, "kinetic_energy": "F 79%, Ge 20%", "motion": "stretches Ge–F"}, {"frequency_cm-1": 744, "symmetry": "Au", "relative_intensity": null, "raman_active": false, "kinetic_energy": "F 79%, Ge 20%", "motion": "stretches Ge–F"}, {"frequency_cm-1": 745, "symmetry": "B2g", "relative_intensity": null, "raman_active": true, "kinetic_energy": "F 75%, Ge 25%", "motion": "stretches Ge–F"}, {"frequency_cm-1": 747, "symmetry": "B2u (∥ b)", "relative_intensity": 14, "raman_active": false, "kinetic_energy": "F 75%, Ge 24%", "motion": "stretches Ge–F"}, {"frequency_cm-1": 751, "symmetry": "B3g", "relative_intensity": null, "raman_active": true, "kinetic_energy": "F 73%, Ge 27%", "motion": "stretches Ge–F"}, {"frequency_cm-1": 753, "symmetry": "B3u (∥ a)", "relative_intensity": 27, "raman_active": false, "kinetic_energy": "F 73%, Ge 27%", "motion": "stretches Ge–F"}, {"frequency_cm-1": 818, "symmetry": "B2u (∥ b)", "relative_intensity": 100, "raman_active": false, "kinetic_energy": "O 87%", "motion": "stretches Ge–O"}, {"frequency_cm-1": 818, "symmetry": "B2g", "relative_intensity": null, "raman_active": true, "kinetic_energy": "O 87%", "motion": "stretches Ge–O"}, {"frequency_cm-1": 880, "symmetry": "B1u (∥ c)", "relative_intensity": 40, "raman_active": false, "kinetic_energy": "O 93%", "motion": "stretches Ge–O"}, {"frequency_cm-1": 916, "symmetry": "B1g", "relative_intensity": null, "raman_active": true, "kinetic_energy": "O 87%", "motion": "stretches Ge–O"}]}, "ground_state": {"method": "r²SCAN+rVV10", "program": "dft", "energy_above_hull_meV_per_atom": 91, "magnetic_order": "none"}, "notes_on_the_results": {"notes": ["The Born charges, as means over directions and each element's atoms, are 3.04 for Ge, −1.39 for O and −0.83 for F. A line's dipole needn't follow from the mean Born charges, since their principal values run from −2.32 to −0.88 for O and from −1.19 to −0.61 for F.", "The remaining notes are on the crystal's structure and ground state.", "Another structure of this formula, one from our own calculations in space group P2_1/c, whose strongest bonds, judged by their lengths, form layers, lies 82 meV per atom below the crystal."]}, "run_times": {"this_property": ["r²SCAN+rVV10 finite-difference Γ-point phonons with their ground state (16 atoms, 36 k-points): 37 s on 16 vCPUs (Intel Xeon).", "r²SCAN DFPT permittivity and Born charges with their ground state (16 atoms, 36 k-points, further k-points of its own for the field's response): 12 s on 16 vCPUs (AMD EPYC).", "Together these used 13 vCPU-minutes."]}}